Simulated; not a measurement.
{"material": "P6₃/mmc Os(0001) on Pm-3n Nb₃Sn(111)", "family": "joints between two conductors", "design": {"substrate": "Nb3Sn", "film": "Os", "fit": 1}, "method": "One abrupt interface between two stoichiometric slabs in vacuum, at 0 K, with the film strained to the substrate. Indices are on the axes of each space group's standard setting. Each crystal was relaxed beforehand in r²SCAN+rVV10 in VASP. The learned potential PET-MAD ranked its faces and endings, and with D3 chose the arrangement, and but for magnetic metals and some other magnets set the film's thinning and inner displacements and each slab's far face, which DFT holds as they are. r²SCAN+rVV10 in our DFT code (PAW, 480 eV, dipole correction) relaxed up to 6 Å on each side of the interface, and the same atoms of each slab alone, for up to three pairs of endings. The values are those of the pair with the highest work of separation less the cost of its two cuts, which is the potential's less what the bare slabs gain in DFT.", "check_against_measurements": {"summary": "The works were compared with published values for 30 pairs. The 6 pairs of solid elements, whose values rest on estimated surface energies, were 0.27 J/m² off (root mean square), but the 24 of a metal on a carbide, nitride or boride, mostly measured as liquid drops and then raised by 28% (the median by which the solid metals' calculated surface energies exceed their liquids' measured surface tensions), were 1.3 J/m² too high on average, and their differences hardly beat predicting none (1.15 against 1.26 J/m²). The work functions of 41 faces, nearly all of elements, were 0.31 eV off, and 0.11 eV too low on average. Works between other compounds, and the distance, are unchecked. About a fifth of the library was added after this comparison: most of its magnets, ordered alloys and semimetals, every crystal of over 24 atoms, and those with Pr, Nd or a noble gas.", "properties": {"work of separation": {"bar": "missed, with an error in a change of 1.18 J/m², against a bar of 0.45 and 1.44 for predicting no change", "least_change_taken_as_resolved": "1.45 J/m²"}, "contact potential": {"bar": "missed, with an error in a change of 0.41 eV, against a bar of 0.30 and 0.82 for predicting no change", "least_change_taken_as_resolved": "0.45 eV"}}}, "warnings": ["Nothing tests how far the two crystals would react in time, or whether this interface could be grown. Other faces, endings or oxygen contents can give very different values."], "substrate": {"formula": "Nb3Sn", "space_group": "Pm-3n", "lattice_lengths_A": [5.291, 5.291, 5.291], "face": "(111)", "cells_in_the_ending": 1, "outer_planes_before_relaxing": "Nb₃, Sn at 0.8 Å, Nb₃ at 1.5 Å, Sn at 2.3 Å", "on_the_relaxed_bare_face": "each element's outermost atom lies at a depth of 0.0 Å for Nb and 0.5 Å for Sn", "bare_work_function_eV": 3.74}, "film": {"formula": "Os", "space_group": "P6_3/mmc", "lattice_lengths_A": [2.728, 2.728, 4.315], "face": "(0001)", "cells_in_the_ending": 1, "outer_planes_before_relaxing": "Os, Os at 2.2 Å", "note": "The lattice lengths are the unstrained crystal's, and the bare levels the strained film's.", "bare_work_function_eV": 5.35}, "fit": "7 cells of Os(0001) on 1 of Nb₃Sn(111), with [1-540] along [10-1], in 48.5 Å² and 74 atoms; the film is strained by +3.7% and +3.7% in the plane and −1.5% along its normal", "values": {"work_of_separation_J_per_m2": 4.82, "shortest_distance_across_A": 2.51, "contact_potential_eV": 1.61}, "standard_errors": {}, "definitions": {"work_of_separation_J_per_m2": "The energy to part the interface into two relaxed slabs, with the film still strained.", "shortest_distance_across_A": "The shortest distance between an atom of the substrate and one of the film.", "contact_potential_eV": "The film's work function less the substrate's, on the bare faces that join."}, "search": ["the learned potential PET-MAD, with D3's dispersion, relaxed 64 placings of 2 pairs of endings, and has a work of separation of 5.26 J/m² for this one", "Nb₃Sn ends, before relaxing and in one cell of its face, in Nb₃, Sn at 0.8 Å, Nb₃ at 1.5 Å, Sn at 2.3 Å", "Os ends, before relaxing and in one cell of its face, in Os, Os at 2.2 Å"], "other_endings": ["in the same DFT with Nb₃Sn ending in Sn, Nb₃ at 0.8 Å, Sn at 1.5 Å, Nb₃ at 2.3 Å, which ranks 0.53 J/m² behind: contact potential +1.19 eV and work of separation 4.30 J/m², with a bare work function of 4.16 eV for Nb₃Sn and Os–Nb nearest across (its joined cell's furthest atom, of Sn, moved 0.46 Å)"], "bonding": "shortest distance across 2.51 Å (Os–Nb, the film's atom first); contacts within 1.17 times their covalent radii and 0.7 Å of both atoms' shortest: Os–Nb 20.6 per nm² at 2.51–3.29 Å, Os–Sn 6.2 per nm² at 2.97 Å", "structure": {"cell_A": [[7.483, 0.0, 0.0], [-3.741, 6.48, 0.0], [0.0, 0.0, 38.4]], "symbols": "Sn Nb Nb Nb Sn Nb Nb Nb Sn Nb Nb Nb Sn Nb Nb Nb Sn Nb Nb Nb Sn Nb Nb Nb Sn Nb Nb Nb Sn Nb Nb Nb Os Os Os Os Os Os Os Os Os Os Os Os Os Os Os Os Os Os Os Os Os Os Os Os Os Os Os Os Os Os Os Os Os Os Os Os Os Os Os Os Os Os", "substrate_atoms": 32, "positions_from_the_learned_potential_A": [[-0.0, 4.33, 7.42], [2.94, 4.94, 8.32], [1.74, 0.08, 8.32], [6.55, 1.47, 8.32], [3.74, 2.16, 8.9], [1.03, 5.91, 9.66], [-1.89, 4.41, 9.67], [0.87, 2.64, 9.66], [0.0, 0.0, 10.61], [2.82, 0.54, 11.18], [5.61, 2.18, 11.18], [2.79, 3.77, 11.19], [0.0, 4.32, 11.98], [0.94, 1.62, 12.76], [5.61, -0.0, 12.76], [-2.81, 4.86, 12.76], [3.74, 2.16, 13.52], [-0.95, 2.64, 14.25], [1.92, 4.34, 14.26], [-0.98, 5.98, 14.26], [3.74, 6.48, 15.12], [4.61, 3.81, 15.77], [1.88, 2.09, 15.77], [4.73, 0.58, 15.77], [-0.01, 4.32, 16.32], [2.94, 4.97, 17.66], [1.71, 0.07, 17.66], [6.57, 1.45, 17.66], [3.74, 2.16, 17.97], [0.63, 5.98, 18.53], [-1.75, 4.04, 18.53], [1.11, 2.95, 18.53], [1.61, 0.31, 30.98], [-2.67, 5.25, 28.95], [1.61, 0.31, 26.81], [-2.66, 5.24, 24.69], [1.61, 0.3, 22.6], [-2.76, 5.34, 20.45], [3.21, 4.94, 30.98], [2.68, 3.39, 28.95], [3.21, 4.94, 26.81], [2.67, 3.39, 24.69], [3.2, 4.94, 22.6], [2.79, 3.46, 20.43], [6.42, 1.23, 30.98], [2.14, 6.17, 28.95], [6.42, 1.24, 26.81], [2.13, 6.17, 24.69], [6.42, 1.24, 22.6], [2.26, 6.2, 20.45], [1.08, 3.09, 30.98], [0.54, 1.54, 28.95], [1.07, 3.09, 26.81], [0.54, 1.55, 24.69], [1.11, 3.05, 22.53], [0.5, 1.42, 20.45], [0.54, 5.86, 30.98], [0.0, 4.32, 28.95], [0.54, 5.86, 26.81], [0.0, 4.32, 24.65], [0.55, 5.91, 22.53], [0.0, 4.32, 20.51], [3.75, 2.16, 30.98], [3.21, 0.62, 28.95], [3.74, 2.16, 26.81], [3.22, 0.62, 24.69], [3.75, 2.16, 22.55], [3.1, 0.68, 20.43], [-1.6, 4.01, 30.98], [5.35, 2.47, 28.95], [-1.6, 4.01, 26.81], [5.34, 2.47, 24.69], [-1.65, 4.0, 22.53], [5.35, 2.34, 20.43]], "relaxed_positions_A": [[-0.0, 4.33, 7.42], [2.94, 4.94, 8.32], [1.74, 0.08, 8.32], [6.55, 1.47, 8.32], [3.74, 2.16, 8.9], [1.03, 5.91, 9.66], [-1.89, 4.41, 9.67], [0.87, 2.64, 9.66], [0.0, 0.0, 10.61], [2.82, 0.54, 11.18], [5.61, 2.18, 11.18], [2.79, 3.77, 11.19], [0.0, 4.32, 11.98], [0.94, 1.62, 12.76], [5.61, 0.0, 12.76], [-2.81, 4.86, 12.76], [3.74, 2.16, 13.52], [-0.97, 2.66, 14.26], [1.92, 4.31, 14.26], [-0.95, 5.99, 14.26], [3.74, 6.48, 15.06], [4.62, 3.81, 15.78], [1.88, 2.1, 15.78], [4.73, 0.58, 15.78], [0.0, 4.32, 16.38], [2.88, 4.94, 17.55], [1.78, 0.02, 17.52], [6.58, 1.53, 17.53], [3.74, 2.16, 18.01], [0.69, 5.98, 18.63], [-1.78, 4.09, 18.63], [1.09, 2.9, 18.62], [1.61, 0.31, 31.04], [-2.66, 5.25, 29.0], [1.61, 0.31, 26.86], [-2.66, 5.25, 24.73], [1.63, 0.31, 22.66], [-2.75, 5.35, 20.56], [3.22, 4.94, 31.04], [2.68, 3.4, 29.0], [3.21, 4.94, 26.86], [2.68, 3.39, 24.74], [3.2, 4.92, 22.66], [2.8, 3.48, 20.5], [6.42, 1.24, 31.04], [2.15, 6.17, 29.0], [6.42, 1.24, 26.86], [2.14, 6.17, 24.74], [6.41, 1.25, 22.66], [2.27, 6.2, 20.56], [1.08, 3.09, 31.04], [0.54, 1.54, 29.0], [1.07, 3.09, 26.86], [0.54, 1.55, 24.73], [1.1, 3.07, 22.62], [0.5, 1.42, 20.56], [0.54, 5.86, 31.04], [0.01, 4.32, 29.0], [0.54, 5.87, 26.86], [0.0, 4.32, 24.71], [0.54, 5.9, 22.62], [0.0, 4.32, 20.59], [3.75, 2.16, 31.04], [3.21, 0.62, 29.0], [3.75, 2.16, 26.86], [3.21, 0.63, 24.74], [3.75, 2.16, 22.6], [3.07, 0.68, 20.5], [-1.59, 4.01, 31.04], [5.35, 2.47, 29.0], [-1.6, 4.01, 26.86], [5.34, 2.47, 24.74], [-1.63, 3.99, 22.62], [5.36, 2.32, 20.5]], "largest_force_eV_per_A": 0.051}, "run_times": ["structure search with the learned potential PET-MAD and D3 (74 atoms): 141 s on 16 vCPUs (AMD EPYC).", "r²SCAN+rVV10 relaxation of a slab in our DFT code, 5 runs (32 to 74 atoms): 105 to 672 s each on 16 vCPUs (AMD EPYC, Intel Xeon).", "r²SCAN+rVV10 single point of a slab in our DFT code, 5 runs (32 to 74 atoms): 52 to 303 s each on 16 vCPUs (AMD EPYC, Intel Xeon)."]}